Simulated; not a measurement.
{"formula": "Bi2MgHfO6", "space_group": "P2_1/c", "property": "relaxed structure and formation energy", "method": {"name": "r²SCAN", "program": "dft", "known_error": "On oxides and halides in our tests, it missed measured formation enthalpies by 0.07 eV per atom and volumes by 1% on average. Its competing phases and elements may have used any of our builds. Put on one zero, their energies agreed within 0.13 meV per atom in nine of ten, but about one magnetic run in fifty ended in another state."}, "notes": ["A learned potential took the relaxation's first steps, and DFT finished it. No distortion of lower symmetry was looked for, except any that an order of spins or orbitals brings, so the crystal may be unstable against one.", "The values with spin–orbit coupling rest on a further run, with no atom moved. All the others leave it out. In our tests on four compounds of Pb, formation energies lay 0.12 eV per atom below measured enthalpies on average without the coupling, and 0.03 below with it.", "The hull is built from a list of measured and predicted phases of these elements, in the same method. Most of those were relaxed by a learned potential and then loosely by DFT, which in a few left the potential's cell as it was.", "In our tests the cohesive energies of 22 transition metals missed by 0.4 eV per atom on average, and a compound carries its elements' errors in proportion.", "Without spin–orbit coupling, which lowers free atoms of Tl, Pb, Bi and Po, the cohesive energy is too high.", "A label such as O1 counts that element's sites, in the structure's order.", "Our list of phases has no other structure of this formula, so none was compared.", "With spin–orbit coupling a gap in r²SCAN is usually too narrow, so it needn't be nearer the real one than the gap without."], "structure": {"cell": {"a": 5.535, "b": 5.847, "c": 9.692, "beta": 124.5}, "sites": [["Bi", "4e", 0.241, 0.0409, 0.7506], ["Mg", "2a", 0, 0, 0], ["Hf", "2d", 0.5, 0, 0.5], ["O", "4e", 0.1339, 0.1878, 0.4473], ["O", "4e", 0.2653, 0.6951, 0.4455], ["O", "4e", 0.3642, 0.0343, 0.2507]], "relaxed_in": "r²SCAN", "before_relaxation": {"source": "a calculated one from the Alexandria database", "space_group": "P2_1/c", "cell": {"a": 5.582, "b": 5.881, "c": 9.758, "beta": 124.53}, "sites": [["Bi", "4e", 0.24, 0.0458, 0.75], ["Mg", "2a", 0, 0, 0], ["Hf", "2d", 0.5, 0, 0.5], ["O", "4e", 0.137, 0.1883, 0.4478], ["O", "4e", 0.2631, 0.6969, 0.445], ["O", "4e", 0.363, 0.0365, 0.2513]]}}, "values": {"formation_energy_eV_per_atom": -2.329, "energy_above_hull_meV_per_atom": 48, "cohesive_energy_eV_per_atom": 5.3, "band_gap_eV": 3.44, "gap_is_direct": false, "least_direct_gap_eV": 3.51, "density_g_per_cm3": 9.21, "volume_Å3_per_atom": 12.93, "magnetic_order": "none", "formation_energy_with_spin_orbit_eV_per_atom": -2.231, "band_gap_with_spin_orbit_eV": 2.81, "least_direct_gap_with_spin_orbit_eV": 2.88, "dimensions_of_bonding": 3, "is_polar": false, "nearest_neighbours_Å": {"Hf–O": 2.09, "Mg–O": 2.11, "Bi–O": 2.24}, "neighbours": {"Bi": "8 O (3 at 2.24 to 2.29 and 5 at 2.58 to 2.80 Å)", "Mg": "6 O (2 at 2.11, 2 at 2.14 and 2 at 2.15 Å) [MgO₆ octahedron]", "Hf": "6 O (4 at 2.09 and 2 at 2.10 Å) [HfO₆ octahedron]", "O1": "1 Hf at 2.10 Å, 1 Mg at 2.14 Å and 3 Bi (1 at 2.29 and 2 at 2.79 Å)", "O2": "1 Hf at 2.09 Å, 1 Mg at 2.15 Å and 3 Bi (1 at 2.28 and 2 at 2.80 Å)", "O3": "1 Hf at 2.09 Å, 1 Mg at 2.11 Å and 2 Bi at 2.24 and 2.58 Å"}, "shortest_distances_of_other_pairs_Å": {"Bi–Hf": 3.34, "Bi–Mg": 3.35, "Bi–Bi": 3.95, "Mg–Hf": 3.99}, "lowest_mixture_of_other_formulas": [{"formula": "Bi2O3", "space_group": "P2_1/c", "share_of_atoms": 0.5, "formation_energy_eV_per_atom": -1.284, "structure_is_from": "the Materials Project"}, {"formula": "HfO2", "space_group": "P2_1/c", "share_of_atoms": 0.3, "formation_energy_eV_per_atom": -3.802, "structure_is_from": "the Materials Project"}, {"formula": "MgO", "space_group": "Fm-3m", "share_of_atoms": 0.2, "formation_energy_eV_per_atom": -2.973, "structure_is_from": "the Materials Project"}], "energy_above_that_mixture_meV_per_atom": 48}, "notes_on_the_results": {"notes": ["Through its 8 O, Bi shares faces with 1 Mg and 1 Hf, edges with 4 Bi, 2 Mg and 2 Hf, and corners with 6 Bi, 1 Mg and 1 Hf. Through its 6 O, Mg shares faces with 2 Bi, edges with 4 Bi, and corners with 2 Bi and 6 Hf. Through its 6 O, Hf shares faces with 2 Bi, edges with 4 Bi, and corners with 2 Bi and 6 Mg.", "The formation energy is relative to rhombohedral Bi, hcp Mg, hcp Hf and O₂ molecules.", "No moments survive from a start with parallel spins.", "The band gap is indirect, from a point near k = (0, 0.34, 0) to the zone-boundary point k = (0.5, 0, 0). The least direct gap lies at the zone-boundary point k = (0.5, 0, 0). Here k is in the reciprocal axes of the conventional cell.", "Without spin–orbit coupling, a wide gap in r²SCAN of an oxide of Bi is typically within about 10% of the measured edge of absorption."]}, "run_times": {"relaxation_and_ground_state": ["The learned potential PET-MAD, first guess at the structure, which DFT may not use (20 atoms): 13 s on 4 vCPUs (AMD EPYC).", "r²SCAN single point, 2 runs (20 atoms): 11 s (24 k-points) and 21 s (36 k-points, spin-polarised) on 4 vCPUs (AMD EPYC).", "r²SCAN single point (20 atoms, 150 k-points): 11 s on 16 vCPUs (AMD EPYC).", "r²SCAN relaxation (20 atoms, 36 k-points, 7 steps): 9 s on 16 vCPUs (AMD EPYC).", "r²SCAN single point with band energies, 2 runs (20 atoms, 36 k-points): 10 s (bands at 45 k-points) and 12 s (bands at 97 k-points) on 16 vCPUs (AMD EPYC).", "r²SCAN+SOC single point with band energies, 2 runs (20 atoms, 24 k-points): 13 s (bands at 13 k-points) and 14 s (with a search for the band edges over many further k-points) on 16 vCPUs (AMD EPYC).", "Together these used 21 vCPU-minutes."]}}